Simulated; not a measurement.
{"formula": "Sr4PtO6", "space_group": "R-3c", "property": "thermal expansion", "method": {"name": "the quasi-harmonic approximation to first order (Grüneisen's relation), by finite displacements in r²SCAN", "program": "The DFT code for the forces and stresses, with our own scripts for the phonons and their sums", "known_error": "In our test of r²SCAN on 31 insulators without moments, mostly simple and all bonded in three dimensions, the mean coefficient near 300 K was typically 9% from the measured one, and nine in ten were within 20%, while the seven whose axes were compared, all uniaxial, were typically 1 × 10⁻⁶/K off along an axis and 4 at worst, which a crystal that expands more may exceed."}, "notes": ["The phonons are frozen waves at one special wavevector, in a supercell of 44 atoms, with the crystal pulled and pushed by up to 0.8%.", "The modes and the stiffness are kept as at 0 K, so above 300 K a real crystal's coefficient usually rises further than these do.", "The full quasi-harmonic approximation, which lets the crystal soften as it swells, tends to overshoot in insulators. Here the full approximation takes each frequency as a straight line in the strain. In our test on seven cubic crystals, a fifth to a third of its rise over the first-order value came from that simplification.", "The listed modes are at the volume of 0 K, and their Grüneisen parameters are for pressure from all sides. A single mode's is less sure than a group's, above all at a low frequency.", "Left out are defects, melting and other changes of phase, and any anharmonicity beyond the modes' shift with strain.", "A mean coefficient is over the directions, and at one temperature unless a range is named. The bulk moduli are Reuss's bound. Those at 0 and 300 K are the static lattice's at those temperatures' volumes, so they have only the softening that comes from swelling. The modes are grouped by frequency, and their Grüneisen parameters are weighted by heat capacity. Those, the thermal pressures and any compliances are at the volume of 0 K with zero-point motion, and the mean coefficient is the thermal pressure over three times the modulus there.", "Wavevectors q are in the reciprocal axes of the conventional cell.", "The values leave out spin–orbit coupling.", "The remaining notes are on the crystal's structure and ground state.", "In our tests on compounds of Rh, Ir, Pd, Pt or Au with oxygen or a halogen, the gap in r²SCAN was typically 30 to 50% narrower than HSE06's, which may itself be too wide."], "values": {"mean_linear_expansion_at_300_K_1e-6_per_K": 11.9, "expansion_by_axis_at_300_K_1e-6_per_K": {"a": 12.9, "b": 12.9, "c": 9.8}, "thermal_pressure_by_axis_at_300_K_MPa_per_K": {"a": 3.6, "b": 3.6, "c": 3.7}, "compliances_at_0_K_per_TPa": {"S11 + S12": 5.21, "S13": -1.55, "S33": 5.63}, "mean_linear_expansion_by_temperature_1e-6_per_K": {"100 K": 6.7, "200 K": 10.4, "300 K": 11.9, "400 K": 12.6, "500 K": 12.9, "700 K": 13.2, "1000 K": 13.4, "1300 K": 13.5}, "mean_linear_expansion_from_300_to_1000_K_1e-6_per_K": 13.0, "fully_quasi_harmonic_expansion_at_300_K_1e-6_per_K": 12.6, "mean_gruneisen_parameter_at_300_K": 1.55, "mean_frequency_by_half_of_the_modes_cm-1": {"lower": 142, "upper": 410}, "gruneisen_parameter_by_half_of_the_modes": {"lower": 1.8, "upper": 1.2}, "part_of_mean_expansion_by_half_of_the_modes_1e-6_per_K": {"lower": 7.9, "upper": 3.9}, "thermal_pressure_at_300_K_MPa_per_K": 3.6, "zero_point_swelling_percent_of_volume": 0.7, "volume_at_300_K_Å3_per_atom": 15.06, "density_at_300_K_g_per_cm3": 6.43, "static_bulk_modulus_GPa": 104, "bulk_modulus_at_0_K_GPa": 102, "bulk_modulus_at_300_K_GPa": 99, "heat_capacity_at_constant_pressure_at_300_K_J_per_K_mol_atoms": 21.4, "specific_heat_at_300_K_J_per_g_K": 0.367, "calculated_wavevectors": [{"at": "q = (1/2, 0, 1/2)", "modes_as_cm-1_and_gruneisen_parameter": [[58, 2.1], [58, 2.1], [69, 1.0], [69, 1.0], [102, 2.3], [102, 2.3], [109, 2.0], [109, 2.0], [114, 2.2], [114, 2.2], [116, 2.1], [116, 2.1], [118, 1.7], [118, 1.7], [124, 1.5], [124, 1.5], [133, 2.2], [133, 2.2], [143, 2.0], [143, 2.0], [166, 1.7], [166, 1.7], [169, 1.7], [169, 1.7], [179, 1.62], [179, 1.62], [186, 1.33], [186, 1.33], [201, 2.68], [201, 2.68], [229, 1.07], [229, 1.07], [258, 1.52], [258, 1.52], [267, 1.63], [267, 1.63], [299, 1.3], [299, 1.3], [322, 1.09], [322, 1.09], [324, 1.24], [324, 1.24], [356, 1.23], [356, 1.23], [360, 1.21], [360, 1.21], [383, 1.22], [383, 1.22], [384, 1.18], [384, 1.18], [399, 1.14], [399, 1.14], [444, 1.02], [444, 1.02], [467, 1.19], [467, 1.19], [481, 1.16], [481, 1.16], [514, 1.06], [514, 1.06], [532, 1.01], [532, 1.01], [555, 0.95], [555, 0.95], [557, 0.95], [557, 0.95]]}]}, "measured": ["Measured: volume 14.81 Å³/atom (diffraction)."], "structure": {"cell": {"a": 9.749, "c": 11.913}, "sites": [["Sr", "6a", 0, 0, 0.25], ["Sr", "18e", 0.368, 0, 0.25], ["Pt", "6b", 0, 0, 0], ["O", "36f", 0.0272, 0.1852, 0.4]], "relaxed_in": "r²SCAN", "starting_structure": "a measured one from the Crystallography Open Database"}, "ground_state": {"method": "r²SCAN", "program": "dft", "energy_above_hull_meV_per_atom": 0, "magnetic_order": "none"}, "notes_on_the_results": {"notes": ["As a check, another set that samples the zone more coarsely (one special wavevector, in a supercell of 44 atoms) gives a mean coefficient of 11.7 × 10⁻⁶/K and a mean Grüneisen parameter of 1.53, both at 300 K. Along an axis the two sets' coefficients differ by up to 1.4 × 10⁻⁶/K. Both sets were chosen by the learned potentials PET-OMAD and PET-MAD, which give 12.9 and 12.2 × 10⁻⁶/K for the mean coefficient at 300 K, on structures that the potentials relaxed and DFT didn't.", "In the coarser set of wavevectors, the Grüneisen parameters of the groups of modes differ by up to 0.03, and their mean frequencies by up to 1%.", "No mode at these wavevectors has a negative Grüneisen parameter.", "In DFT the crystal has no imaginary mode at the wavevectors that were calculated for these numbers, near the volume that zero-point motion gives it. It is stable throughout the zone in the learned potentials PET-OMAD, PET-MAD and PET-OMat, on structures that the potentials relaxed and DFT didn't.", "A separate calculation of its harmonic spectrum, by frozen waves, found no imaginary mode at its own wavevectors."]}, "run_times": {"this_property": ["The learned potential PET-OMAD, relaxation, and quasi-harmonic phonons in supercells (22-atom unit cell): 5.5 min on 4 vCPUs (AMD EPYC).", "The learned potential PET-MAD, relaxation, and quasi-harmonic phonons in supercells (22-atom unit cell): 3.4 min on 4 vCPUs (Intel Xeon).", "The learned potential PET-OMat, relaxation, and quasi-harmonic phonons in supercells (22-atom unit cell): 5.4 min on 4 vCPUs (AMD EPYC).", "r²SCAN single point, 18 runs (22 atoms, 80 k-points): 10 to 21 s each on 4 vCPUs, summing to 4.8 min.", "r²SCAN single point, 92 runs (44 atoms): from 13 s to 59 s (both of those: 24 k-points) on 16 vCPUs, summing to 49 min.", "Together these used 14 vCPU-hours."]}}